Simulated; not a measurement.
{"formula": "Y3CuAl2", "space_group": "P4/mmm", "property": "electric field gradients and quadrupole couplings", "method": {"name": "r²SCAN", "program": "dft", "known_error": "In our tests on 74 crystals, 83 quadrupole couplings of various elements lay typically 10% from the measured ones, and within 25% four times in five, though small ones can be far off."}, "caution": "Some of these results are doubtful; see the notes after them.", "structure": {"cell": {"a": 3.465, "c": 11.323}, "sites": [["Y", "1a", 0, 0, 0], ["Y", "2g", 0, 0, 0.347], ["Cu", "1d", 0.5, 0.5, 0.5], ["Al", "2h", 0.5, 0.5, 0.1746]], "relaxed_in": "r²SCAN", "starting_structure": "a calculated one from the Alexandria database"}, "values": {"sites": null}, "ground_state": {"method": "r²SCAN", "program": "dft", "energy_above_hull_meV_per_atom": 46, "magnetic_order": "none"}, "notes_on_the_results": {"notes": ["The gradients are for atoms at rest. Vzz is the tensor's principal value of largest size, in 10²¹ V/m², and η its asymmetry. C_Q is the size of eQVzz/h, for ⁶³Cu, which has spin 3/2 and Q = −220 mb (Stone, IAEA, INDC(NDS)-0833, 2021). A site's number counts its element's sites in the structure's order. None is given as a value, since a gradient at Cu didn't settle.", "The gradient at Cu didn't settle, since its Vzz of about +0.05 changes by 0.07 on a coarser mesh of k-points.", "Vzz at other sites: Y1 −1.52, Y2 −0.46, Al −1.60.", "At another element's site that isn't called unsure, a coarser mesh of k-points may change the gradient by up to a quarter, or by 0.04 × 10²¹ V/m² where it is small."]}, "run_times": {"this_property": ["r²SCAN single point with electric field gradients (6 atoms, 2,890 k-points): 10 s on 16 vCPUs (AMD EPYC).", "r²SCAN single point with electric field gradients (6 atoms, 1,296 k-points): 16 s on 4 vCPUs (AMD EPYC).", "Together these used 3.7 vCPU-minutes."]}}